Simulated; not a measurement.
{"formula": "Zr2FeIr3", "space_group": "R-3m", "property": "plasma frequency and Fermi velocity", "method": {"name": "r²SCAN", "program": "The DFT code and BoltzTraP2 26.3.1", "known_error": "In our tests on 28 metals, its plasma frequencies missed the measured ones by 13% in the median and were mostly too high, most of all in the magnets Fe and FeSn, at 1.7 and 2.6 times the measured."}, "notes": ["BoltzTraP2 interpolated the bands from 2121 irreducible k-points. The sums over the Fermi surface are at 300 K, without spin–orbit coupling, averaged over magnetic domains. The plasma frequency is Drude's, unscreened. All electrons are taken to have one mean free path λ, which isn't calculated. Correlations that make electrons heavier are left out.", "These are the figures of the magnetic order that is given, and can change much with that order.", "The remaining notes are on the crystal's structure and ground state.", "r²SCAN puts the magnetic metals Cr, Fe and Co too low in energy beside many of their compounds, so one that has been made can seem unstable, most of all where that element is among its competing phases.", "r²SCAN can give a metal moments that are too large, or that the real one lacks, and can choose the wrong order."], "structure": {"cell": {"a": 5.335, "c": 11.927}, "sites": [["Zr", "6c", 0, 0, 0.3724], ["Fe", "3a", 0, 0, 0], ["Ir", "9d", 0.5, 0, 0.5]], "relaxed_in": "r²SCAN", "starting_structure": "a guess, made by putting other elements into another crystal's structure, and relaxing or resizing it with learned potentials"}, "values": {"plasma_frequency_eV": 3.14, "rms_fermi_velocity_1e5_m_per_s": 3.01, "resistivity_times_mean_free_path_1e-16_ohm_m2": 16.1, "lowest_plasma_frequency_eV": 2.99, "highest_plasma_frequency_eV": 3.43, "resistivity_times_mean_free_path_along_best_axis_1e-16_ohm_m2": 14.7, "resistivity_times_mean_free_path_along_worst_axis_1e-16_ohm_m2": 16.8}, "ground_state": {"method": "r²SCAN", "program": "dft", "energy_above_hull_meV_per_atom": 18, "magnetic_order": "antiferromagnetic"}, "notes_on_the_results": {"notes": ["The plasma frequency is 2.99 eV in the ab plane and 3.43 along c, with a root mean square of 3.14. On their own k-mesh, these sums have 0.68 states per eV and atom at the Fermi level.", "The resistivity times λ is 16.8 × 10⁻¹⁶ Ω m² in the ab plane and 14.7 along c, with a harmonic mean of 16.1."]}, "run_times": {"this_property": ["r²SCAN single point with band energies, 11 runs (12 atoms, 500 k-points, spin-polarised): from 37 s (bands at 320 k-points) to 80 s (bands at 530 k-points) on 16 vCPUs (AMD EPYC), summing to 11 min.", "BoltzTraP2, band interpolation and Boltzmann transport, 4 runs (12 atoms, 16 bands): from 5 s (115 irreducible k-points) to 35 s (2,121 irreducible k-points) on 4 vCPUs (Intel Xeon), summing to 58 s.", "Together these used 2.9 vCPU-hours."]}}